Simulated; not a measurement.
{"formula": "PbO", "space_group": "P4/nmm", "property": "core-level binding energy in X-ray photoemission", "of": {"line": "O 1s"}, "method": {"name": "HSE06 without the valence electrons' spin–orbit coupling, with a core electron taken out of one atom in a supercell of 32 atoms, and the valence electrons relaxed (ΔSCF)", "program": "dft", "known_error": "In our tests without moments, this calculation in HSE06 missed 25 measured lines of B to Ti by 0.45 eV on average, mostly on the low side."}, "notes": ["The hole leaves the supercell charged. The DFT code adds 0.40 eV for its periodic images, with the electrons' permittivity of 5.7 to 6.2 that it gives in r²SCAN.", "Counted from the valence band's top, an energy tells as much of that top as of the atom's charge, and a spectrum that is counted from the Fermi level would lie higher.", "The energies are the calculation's own, with no measured line to set their scale. In the supercell, the DFT code's search for a lower state of the electrons was off. Satellites, vibrations and surfaces are left out.", "The remaining notes are on the crystal's structure and ground state.", "The gap in r²SCAN+rVV10 is typically 20 to 30% too narrow, by our tests."], "structure": {"origin_choice": 2, "cell": {"a": 3.979, "c": 5.012}, "sites": [["Pb", "2c", 0.25, 0.25, 0.2363], ["O", "2a", 0.75, 0.25, 0]], "relaxed_in": "r²SCAN+rVV10", "starting_structure": "a measured one from the Crystallography Open Database"}, "values": {"binding_energy_from_the_valence_band_top_eV": 527.32, "counted_from": "the valence band's top"}, "ground_state": {"method": "r²SCAN+rVV10", "program": "dft", "energy_above_hull_meV_per_atom": 0, "magnetic_order": "none"}, "notes_on_the_results": {"notes": ["The same calculation in plain r²SCAN gives 528.35 eV. Part of that difference is the core's own, and alike in all of the element's crystals."]}, "run_times": {"this_property": ["HSE06 single point (4 atoms, 128 k-points): 9 s on 16 vCPUs (AMD EPYC).", "r²SCAN DFPT permittivity and Born charges with their ground state (4 atoms, 200 k-points, further k-points of its own for the field's response): 37 s on 4 vCPUs (Intel Xeon).", "pydefect, image-charge correction: 1 s on 4 vCPUs (Intel Xeon).", "HSE06 ΔSCF core-level binding energy from a ground state and a spin-polarised core-hole run (32 atoms, 16 k-points): 7.0 min on 16 vCPUs (AMD EPYC).", "r²SCAN+rVV10 single point (4 atoms, 128 k-points): 10 s on 4 vCPUs (Intel Xeon).", "r²SCAN single point (4 atoms, 128 k-points): 7 s on 4 vCPUs (Intel Xeon).", "r²SCAN ΔSCF core-level binding energy from a ground state and a spin-polarised core-hole run (32 atoms, 16 k-points): 31 s on 16 vCPUs (AMD EPYC).", "Together these used 2.1 vCPU-hours."]}}